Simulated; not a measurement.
{"formula": "Ca2PdAg", "space_group": "P2_1/m", "property": "electric field gradients and quadrupole couplings", "method": {"name": "r²SCAN", "program": "our DFT code", "known_error": "In our tests on 74 crystals, 83 quadrupole couplings of various elements lay typically 10% from the measured ones, and within 25% four times in five, though small ones can be far off."}, "notes": ["The gradients are for atoms at rest. Vzz is the tensor's principal value of largest size. A coupling is the size of eQVzz/h, for the isotope's tabulated quadrupole moment Q (Stone, IAEA, INDC(NDS)-0833, 2021). A site's number counts its element's sites in the structure's order.", "The gradient at Pd is what is left of large parts that cancel. In our repeats of gradients over 0.3 × 10²¹ V/m² that passed our other checks, our DFT code's and VASP's sizes differed by over a quarter at 3 of 36 sites of Pd and 12 of 55 of Pt."], "caution": "Some of these results are doubtful; see the notes after them.", "structure": {"cell": {"a": 5.885, "b": 4.492, "c": 8.041, "beta": 110.42}, "sites": [["Ca", "2e", 0.211, 0.25, 0.4342], ["Ca", "2e", 0.2279, 0.25, 0.9249], ["Pd", "2e", 0.6451, 0.25, 0.2886], ["Ag", "2e", 0.6553, 0.25, 0.7851]], "relaxed_in": "r²SCAN", "starting_structure": "a calculated one from the Alexandria database"}, "values": {"sites": {"Ca1": {"Vzz_1e21_V_per_m2": -0.27, "asymmetry": 0.82, "Vzz_axis": "at 59° to its shortest bond (to Pd)", "isotope": "43Ca", "quadrupole_coupling_size_MHz": 0.263, "highest_NQR_line_MHz": 0.052}, "Ca2": {"Vzz_1e21_V_per_m2": -0.65, "asymmetry": 0.69, "Vzz_axis": "at 52° to its shortest bond (to Pd)", "isotope": "43Ca", "quadrupole_coupling_size_MHz": 0.644, "highest_NQR_line_MHz": 0.131}, "Pd": {"Vzz_1e21_V_per_m2": 3.71, "asymmetry": 0.44, "isotope": "105Pd", "quadrupole_coupling_size_MHz": 59.3, "highest_NQR_line_MHz": 17.2}, "Ag": {"Vzz_1e21_V_per_m2": 6.18, "asymmetry": 0.81}}}, "ground_state": {"method": "r²SCAN", "program": "our DFT code", "energy_above_hull_meV_per_atom": 0, "magnetic_order": "none"}, "notes_on_the_results": {"notes": ["At Pd and Ag, a coarser mesh of k-points may change the gradient by up to a quarter, or by 0.04 × 10²¹ V/m² where it is small.", "Where the asymmetry is near 1, Vzz's sign and axis say little.", "The remaining notes are on the crystal's structure and ground state.", "Learned potentials relaxed some other structures of this formula and put them higher, and DFT didn't calculate them, so one may still be lower."]}, "run_times": {"this_property": ["Our DFT code, r²SCAN single point with electric field gradients, 2 runs (8 atoms): 18 s (972 k-points) and 34 s (1,944 k-points) on 16 vCPUs (AMD EPYC)."]}}